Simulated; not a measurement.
{"formula": "CaPd2GaSi", "space_group": "P4/nmm", "property": "relaxed structure and formation energy", "method": {"name": "r²SCAN", "program": "dft", "known_error": "On alloys and other crystals with few anions or none in our tests, it missed measured formation enthalpies by 0.05 eV per atom and volumes by 1.5% on average. Its competing phases and elements may have used one too. Put on one zero, their energies agreed within 0.13 meV per atom in nine of ten, but about one magnetic run in fifty ended in another state."}, "notes": ["A learned potential took the relaxation's first steps, and DFT finished it. No distortion of lower symmetry was looked for, except any that an order of spins or orbitals brings, so the crystal may be unstable against one.", "The hull is built from a list of measured and predicted phases of these elements, in the same method. Most of those were relaxed by a learned potential and then loosely by DFT, which in a few left the potential's cell as it was.", "In our tests the cohesive energies of 22 transition metals missed by 0.4 eV per atom on average, and a compound carries its elements' errors in proportion.", "The states at the Fermi level are averaged over about 0.1 eV.", "A label such as Pd1 counts that element's sites, in the structure's order.", "Our list of phases has no other structure of this formula, so none was compared."], "values": {"formation_energy_eV_per_atom": -0.793, "energy_above_hull_meV_per_atom": 4, "cohesive_energy_eV_per_atom": 4.35, "band_gap_eV": 0.0, "states_at_fermi_level_per_eV_per_atom": 0.53, "unenhanced_sommerfeld_coefficient_mJ_per_K2_per_mol_of_atoms": 1.25, "density_g_per_cm3": 6.45, "volume_Å3_per_atom": 18.06, "magnetic_order": "none", "dimensions_of_bonding": 3, "is_polar": false, "nearest_neighbours_Å": {"Pd–Si": 2.38, "Pd–Ga": 2.57, "Ca–Pd": 3.17}, "neighbours": {"Ca": "8 Pd (4 at 3.17 and 4 at 3.28 Å), 4 Si at 3.23 Å and 4 Ga at 3.34 Å [1 more Si at 3.78 Å]", "Pd1": "4 Si at 2.45 Å, 4 Pd at 2.97 Å and 4 Ca at 3.28 Å", "Pd2": "1 Si at 2.38 Å, 4 Ga at 2.57 Å and 4 Ca at 3.17 Å", "Ga": "4 Pd at 2.57 Å, 4 Ga at 2.97 Å and 4 Ca at 3.34 Å [distorted cuboctahedron]", "Si": "5 Pd (1 at 2.38 and 4 at 2.45 Å) and 4 Ca at 3.23 Å [1 more Ca at 3.78 Å]"}, "shortest_distances_of_other_pairs_Å": {"Si–Si": 3.89}, "lowest_mixture_of_other_formulas": [{"formula": "CaPd2Si2", "space_group": "I4/mmm", "share_of_atoms": 0.417, "formation_energy_eV_per_atom": -0.815, "structure_is_from": "the Materials Project"}, {"formula": "CaPd3Ga2", "space_group": "Imma", "share_of_atoms": 0.267, "formation_energy_eV_per_atom": -0.818, "structure_is_from": "our own calculations"}, {"formula": "Ca2Pd3Ga5", "space_group": "Ibam", "share_of_atoms": 0.222, "formation_energy_eV_per_atom": -0.718, "structure_is_from": "OQMD"}, {"formula": "Ca5Pd6Si6", "space_group": "Im-3m", "share_of_atoms": 0.094, "formation_energy_eV_per_atom": -0.836, "structure_is_by_analogy": true}], "energy_above_that_mixture_meV_per_atom": 4}, "structure": {"origin_choice": 2, "cell": {"a": 4.199, "c": 10.242}, "sites": [["Ca", "2c", 0.25, 0.25, 0.2462], ["Pd", "2a", 0.75, 0.25, 0], ["Pd", "2c", 0.25, 0.25, 0.6445], ["Ga", "2b", 0.75, 0.25, 0.5], ["Si", "2c", 0.25, 0.25, 0.877]], "relaxed_in": "r²SCAN", "before_relaxation": {"source": "a calculated one from the Open Quantum Materials Database", "space_group": "P4/nmm", "origin_choice": 2, "cell": {"a": 4.232, "c": 10.341}, "sites": [["Ca", "2c", 0.25, 0.25, 0.2451], ["Pd", "2a", 0.75, 0.25, 0], ["Pd", "2c", 0.25, 0.25, 0.6465], ["Ga", "2b", 0.75, 0.25, 0.5], ["Si", "2c", 0.25, 0.25, 0.8781]]}}, "notes_on_the_results": {"notes": ["The formation energy is relative to fcc Ca, fcc Pd (ferromagnetic in r²SCAN, unlike the real metal; the moments lower that metal by about 10 meV per Pd atom), α-Ga and diamond Si.", "The relaxed crystal is itself among the listed phases, one from OQMD.", "No lower state came from starting with parallel spins."]}, "run_times": {"relaxation_and_ground_state": ["The learned potential PET-MAD, first guess at the structure, which DFT may not use (10 atoms): 19 s on 4 vCPUs (AMD EPYC).", "r²SCAN single point, 5 runs (10 atoms): from 10 s (196 k-points, light settings) to 18 s (486 k-points) on 4 vCPUs (AMD EPYC), summing to 71 s.", "r²SCAN relaxation (10 atoms, 200 k-points, 6 steps): 25 s on 4 vCPUs (AMD EPYC).", "r²SCAN relaxation (10 atoms, 486 k-points, 5 steps): 13 s on 16 vCPUs (AMD EPYC).", "r²SCAN single point with band energies (10 atoms, 256 k-points, bands at 126 k-points): 12 s on 16 vCPUs (AMD EPYC).", "Together these used 14 vCPU-minutes."]}}